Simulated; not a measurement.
{"formula": "MgPd6Au2", "space_group": "C2/m", "property": "band gap", "method": {"name": "HSE06, without phonons or spin–orbit coupling", "program": "dft", "known_error": "In our tests HSE06 closed several narrow gaps, of up to 0.3 eV, and an optical one of 0.75 eV. A zero can also be false where the real crystal has a lower symmetry."}, "caution": "The crystal's structure or ground state is in some doubt; see the notes after the results.", "values": {"band_gap_eV": 0.0, "band_gap_with_spin_orbit_eV": null}, "structure": {"cell": {"a": 8.826, "b": 3.974, "c": 8.381, "beta": 107.47}, "sites": [["Mg", "2a", 0, 0, 0], ["Pd", "4i", -0.0001, 0, 0.3327], ["Pd", "4i", 0.3344, 0, 0.1107], ["Pd", "4i", 0.3347, 0, 0.4448], ["Au", "4i", 0.3323, 0, 0.7772]], "relaxed_in": "r²SCAN", "starting_structure": "a calculated one from the Alexandria database"}, "ground_state": {"method": "r²SCAN", "program": "dft", "energy_above_hull_meV_per_atom": 8, "band_gap_eV": 0.0, "band_gap_with_spin_orbit_eV": 0.0, "magnetic_order": "none"}, "notes_on_the_results": {"notes": ["HSE06 with spin–orbit coupling wasn't run, since so plain a metal would have no gap with it either.", "The remaining notes are on the crystal's structure and ground state.", "The crystal lies 8 meV per atom above another structure of this formula, one from Alexandria in space group P4_2/mnm."]}, "run_times": {"this_property": ["HSE06 single point with band energies (9 atoms, 144 k-points, bands at 15 k-points): 46 s on 16 vCPUs (Intel Xeon)."]}}